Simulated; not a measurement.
{"formula": "Zr2Pt2Au", "space_group": "P4/mbm", "property": "optical response and colour of a metal", "method": {"name": "r²SCAN", "program": "dft", "known_error": "In our tests on 21 metals, its reflectance near 633 nm missed the measured one by 4 percentage points in the median, but by 19 to 28 in copper, TiN and AuAl₂, and in an earlier test by 38 in VN."}, "notes": ["The spectrum is that of independent particles, without local fields or spin–orbit coupling. The free electrons' damping isn't calculated, but taken as 0.1 eV. The transitions between bands are smeared by 0.1 eV, and their lifetimes, which would smooth peaks and dips, are left out.", "A reflectance is a flat surface's at normal incidence, and the colour is that of its mirror reflection in daylight. They and ε are means over polarisations. The film is free-standing and has that mean ε, and the sunlight is AM1.5G. The sphere is far smaller than the wavelength, and a value for a range is a mean over photon energy.", "r²SCAN puts the filled d bands of Au too high, so any transitions from them begin too low, in a true metal by some tenths of an eV.", "The lowest plasmon is taken as the first energy at which ε₁ rises through zero with an ε₂ under 2, or under 5 if that zero is sharp. The strongest peak of energy loss can lie far higher. Over 8 eV ε₁ often grazes zero, so the plasmon can be many eV wide, and another zero could have counted. Its energy hasn't been tested against measurement."], "structure": {"cell": {"a": 7.493, "c": 3.355}, "sites": [["Zr", "4g", 0.1707, 0.6707, 0], ["Pt", "4h", 0.3695, 0.8695, 0.5], ["Au", "2b", 0, 0, 0.5]], "relaxed_in": "r²SCAN", "starting_structure": "a calculated one from the Alexandria database"}, "values": {"unscreened_plasma_energy_of_free_electrons_eV": 4.28, "least_unscreened_plasma_energy_over_polarisations_eV": 3.7, "polarisation_of_plasmon_and_onset": "along c", "lowest_plasmon_eV": 12.57, "interband_onset_eV": null, "reflectance_percent": {"450 nm": 47, "550 nm": 44, "633 nm": 48, "650 nm": 50}, "permittivity_at_633_nm": {"ε1": 1.0, "ε2": 14}, "interband_ε2": {"0.5 eV": 63, "0.75 eV": 53, "1 eV": 28, "1.25 eV": 25, "1.5 eV": 18, "2 eV": 14, "3 eV": 15, "5 eV": 9.4}, "colour_CIELAB": {"L*": 73, "a*": 3, "b*": -2, "C*": 4}, "sunlight_absorbed_by_an_opaque_piece_percent": 44, "daylight_through_a_10_nm_film_percent": 30, "width_of_hyperbolic_range_eV": 0.0, "absorption_of_a_small_sphere_in_water_um2_per_um3": {"400 to 700 nm": 14, "700 to 1350 nm": 6.3}, "mean_interband_ε2_from_800_to_2500_nm": 35}, "ground_state": {"method": "r²SCAN", "program": "dft", "energy_above_hull_meV_per_atom": 81, "magnetic_order": "none"}, "notes_on_the_results": {"notes": ["The free electrons' plasma energy is 4.28 eV (3.7 across c and 5.3 along c). The plasmon is given for light polarised along c, where the crystal conducts best. That polarisation's ε₁ first rises through zero at 2.21 eV, but with an ε₂ of 12 that is too damped to count as a plasmon. The lowest zero that is sharp, or has little loss, is the plasmon at 12.57 eV.", "Up to 8 eV, the mean ε₂ of the transitions between bands has a local peak of 12 at 5.6 eV. For light polarised along c, the ε₂ of the transitions between bands is already over 1 at 0.3 eV, the lowest energy that is looked at, so no onset is given. A clear window, in which it stays under 1 just above the plasmon, is looked for only where the plasmon lies under 5 eV.", "At 633 nm, by axis, ε is 3.9 + 15i across c and −4.7 + 13i along c. Depending on the polarisation, it reflects 45% across c and 55% along c, a contrast of 11 points by the unrounded values.", "The absorption of a small sphere of it in water has no strong, clear peak between 0.5 and 5 eV, but rises to 51 μm² per μm³ by 5 eV. The sphere's plasmon needs ε₁ near −3.5 and a small ε₂.", "From 3.38 eV to 4.39 eV, ε₁ is negative for one polarisation and positive for another, and that is the widest of several such stretches. But to count as hyperbolic it has to be larger in size than ε₂ in both, and no such range is 0.05 eV wide. Within that stretch it comes nearest at 3.72 eV, where ε is 4.4 + 13i across c and −2.8 + 13i along c."]}, "run_times": {"this_property": ["r²SCAN single point with independent-particle optics (10 atoms, 288 k-points, 144-point k-mesh for the optics, 178 bands, k·p interpolation between the k-points): 80 s on 4 vCPUs (AMD EPYC)."]}}